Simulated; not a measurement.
{"formula": "BaGa4", "space_group": "I4/mmm", "property": "orbital make-up of the electronic states", "method": {"name": "r²SCAN, with Löwdin's projections of the states", "program": "our DFT code", "known_error": "In our tests on 61 crystals, our DFT code and VASP agreed within 0.05 eV on a centre and 1 point on a share nine times in ten, but another choice of orbitals often changes a share by 10 to 60% of itself, and typically moves a centre by 0.1 eV, or by 0.3 for an early metal's d and 0.7 for a metal's p."}, "notes": ["Our DFT code projects the states on free atoms' orbitals, made orthogonal by Löwdin's method, and our own script averages over energy, so counts and shares are approximate.", "A shell's centre is the mean energy of the middle 80% of its filled states, over all its element's atoms, and its marks are the means around their 10% and 90% points. Its count includes its share of the bonds, so a formally empty shell has one too.", "Energies are from the Fermi level, and states are counted down to −17 eV. A shell may have gaps between its marks, so its centre is a mean and needn't be a level. Weight in a distant band can pull a mark far out, and the centre too.", "Densities of states are of both spins, and are converged to about 5%, except beside narrow peaks and in dips. Those at the Fermi level are averaged over about 0.1 eV, so beside a steep edge they take in its tail.", "The rest of the states lies in shells that aren't named, such as most elements' outer s, or in no orbital, as between the atoms. Most metals' empty p shells aren't projected on, so their neighbours' counts and shares take in part of that weight.", "The empty d shell of Ba is projected on for the shares, and not for the counts.", "The d shell of Ba is wide enough to take in part of the neighbours' states, so its weight at the Fermi level can be too high.", "These states are calculated without spin–orbit coupling, which would split Ba 5p."], "structure": {"cell": {"a": 4.574, "c": 10.683}, "sites": [["Ba", "2a", 0, 0, 0], ["Ga", "4d", 0, 0.5, 0.25], ["Ga", "4e", 0, 0, 0.3781]], "relaxed_in": "r²SCAN", "starting_structure": "a measured one from the Crystallography Open Database"}, "values": {"filled_shells": {"Ba 5p": {"electrons_per_atom": 5.9, "centre_eV": -13.71, "lower_mark_eV": -13.9, "upper_mark_eV": -12.3}, "Ga 4s": {"electrons_per_atom": 1.1, "centre_eV": -6.37, "lower_mark_eV": -9.5, "upper_mark_eV": -2.5}, "Ga 4p": {"electrons_per_atom": 2.3, "centre_eV": -3.25, "lower_mark_eV": -8.9, "upper_mark_eV": -0.8}}, "states_at_the_fermi_level_per_eV_per_atom": 0.25, "mean_states_per_eV_per_atom_in_ranges_from_the_fermi_level": {"−1.5 to 0 eV": 0.38, "−0.3 to 0 eV": 0.23, "0 to 0.3 eV": 0.27, "0 to 1.5 eV": 0.35}, "shares_at_the_fermi_level_percent": {"Ga 4p": 69, "Ba 5d": 14, "Ga 4s": 13, "the rest": 3}, "states_at_the_fermi_level_per_eV_per_atom_of_its_element": {"Ba 5d": 0.18, "Ga 4s": 0.04, "Ga 4p": 0.21}}, "ground_state": {"method": "r²SCAN", "program": "our DFT code", "energy_above_hull_meV_per_atom": 0, "magnetic_order": "none"}, "notes_on_the_results": {"notes": ["Within 1.5 eV of the Fermi level the density of states, per eV and atom and averaged over about 0.1 eV, is highest (0.62) at +1.40 eV. Within 1.5 eV of the Fermi level it is lowest (0.19) at +0.65 eV."]}, "run_times": {"this_property": ["Our DFT code, r²SCAN single point with density of states, 2 runs (5 atoms, 9×9×9 k-mesh, 16×16×16 k-mesh for the density of states): 36 s each on 4 vCPUs (Intel Xeon).", "Of these, the runs added for the analysis of the shells used 2.4 vCPU-minutes.", "Of these, the runs added for the analysis of the Fermi level used 2.4 vCPU-minutes."]}}